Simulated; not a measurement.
{"formula": "ZrRuAl2", "space_group": "P4/mmm", "property": "optical response and colour of a metal", "method": {"name": "r²SCAN", "program": "dft", "known_error": "In our tests on 21 metals, its reflectance near 633 nm missed the measured one by 4 percentage points in the median, but by 19 to 28 in copper, TiN and AuAl₂, and in an earlier test by 38 in VN."}, "notes": ["The spectrum is that of independent particles, without local fields or spin–orbit coupling. The free electrons' damping isn't calculated, but taken as 0.1 eV. The transitions between bands are smeared by 0.1 eV, and their lifetimes, which would smooth peaks and dips, are left out.", "A reflectance is a flat surface's at normal incidence, and the colour is that of its mirror reflection in daylight. They and ε are means over polarisations. The film is free-standing and has that mean ε, and the sunlight is AM1.5G. The sphere is far smaller than the wavelength, and a value for a range is a mean over photon energy. The dip is the lowest clear local minimum from 390 to 750 nm, and its place is only rough.", "The lowest plasmon is taken as the first energy at which ε₁ rises through zero with an ε₂ under 2, or under 5 if that zero is sharp. The strongest peak of energy loss can lie far higher. Over 8 eV ε₁ often grazes zero, so the plasmon can be many eV wide, and another zero could have counted. Its energy hasn't been tested against measurement."], "values": {"unscreened_plasma_energy_of_free_electrons_eV": 5.16, "least_unscreened_plasma_energy_over_polarisations_eV": 4.71, "polarisation_of_plasmon_and_onset": "across c", "lowest_plasmon_eV": 18.66, "interband_onset_eV": null, "reflectance_percent": {"450 nm": 42, "550 nm": 37, "633 nm": 39, "650 nm": 41}, "permittivity_at_633_nm": {"ε1": 2.0, "ε2": 10}, "dip_in_reflectance": {"wavelength_nm": 570, "reflectance_percent": 36}, "interband_ε2": {"0.5 eV": 30, "0.75 eV": 19, "1 eV": 13, "1.25 eV": 16, "1.5 eV": 15, "2 eV": 9.7, "3 eV": 13, "5 eV": 6.5}, "colour_CIELAB": {"L*": 68, "a*": 2, "b*": -5, "C*": 6}, "sunlight_absorbed_by_an_opaque_piece_percent": 47, "daylight_through_a_10_nm_film_percent": 39, "width_of_hyperbolic_range_eV": 0.0, "absorption_of_a_small_sphere_in_water_um2_per_um3": {"400 to 700 nm": 15, "700 to 1350 nm": 9.0}, "mean_interband_ε2_from_800_to_2500_nm": 17}, "structure": {"cell": {"a": 3.054, "c": 6.945}, "sites": [["Zr", "1a", 0, 0, 0], ["Ru", "1b", 0, 0, 0.5], ["Al", "2h", 0.5, 0.5, 0.3026]], "relaxed_in": "r²SCAN", "starting_structure": "a calculated one from the Alexandria database"}, "ground_state": {"method": "r²SCAN", "program": "dft", "energy_above_hull_meV_per_atom": 100, "magnetic_order": "none"}, "notes_on_the_results": {"notes": ["The free electrons' plasma energy is 5.16 eV (5.4 across c and 4.7 along c). The plasmon is given for light polarised across c, where the crystal conducts best. That polarisation's ε₁ first rises through zero at 1.90 eV, but with an ε₂ of 9.7 that is too damped to count as a plasmon. The lowest zero that is sharp, or has little loss, is the plasmon at 18.66 eV.", "Up to 8 eV, the mean ε₂ of the transitions between bands has a local peak of 15 at 3.4 eV. For light polarised across c, the ε₂ of the transitions between bands is already over 1 at 0.3 eV, the lowest energy that is looked at, so no onset is given. A clear window, in which it stays under 1 just above the plasmon, is looked for only where the plasmon lies under 5 eV.", "Between 0.5 and 5 eV, a small sphere of it in water absorbs with its most prominent peak at 1.89 eV, where its cross-section for each volume is 17 μm² per μm³ and ε is −0.17 + 9.8i for the polarisation that absorbs most. By 5 eV that cross-section has risen further, to 73. The sphere's plasmon needs ε₁ near −3.5 and a small ε₂.", "From 5.17 eV to 5.53 eV, ε₁ is negative for one polarisation and positive for another, and that is the widest of several such stretches. But to count as hyperbolic it has to be larger in size than ε₂ in both, and no such range is 0.05 eV wide. Within that stretch it comes nearest at 5.41 eV, where ε is 1.1 + 6.8i across c and −0.69 + 4.0i along c."]}, "run_times": {"this_property": ["r²SCAN single point with independent-particle optics (4 atoms, 968 k-points, 484-point k-mesh for the optics, 49 bands, k·p interpolation between the k-points): 25 s on 4 vCPUs (Intel Xeon)."]}}